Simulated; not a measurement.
{"formula": "K3CuF7", "space_group": "P4/mbm", "property": "magnetocrystalline anisotropy and orbital moments", "method": {"name": "r²SCAN with spin–orbit coupling, by second variation with a local stand-in for r²SCAN's exchange–correlation kernel in the spins' response", "program": "dft", "known_error": "On 20 ferromagnetic metals in our tests, given their measured structures and orders, it had the measured easy direction for 15 and the anisotropy constant within a factor of two for 10, but another order can reverse its sign."}, "notes": ["These values belong to the calculated collinear order, which may well not be the real one, and another order would have others.", "The finest k-mesh has 1,400 points, with 181 empty bands and a smearing of 0.1 eV.", "In the calculated order, spins are opposed in all of the Cu–Cu pairs at 5.38 Å and in none at 5.70 Å. The real crystal's pattern can be another.", "An element's sites are numbered as they come in the structure.", "The remaining notes are on the crystal's structure and ground state.", "Without a U, r²SCAN can turn an insulating oxide or halide with moments into a metal.", "r²SCAN can give a metal moments that are too large, or that the real one lacks, and can choose the wrong order."], "caution": "The crystal's structure or ground state is in some doubt; see the notes after the results.", "values": {"anisotropy_constant_MJ_per_m3": null}, "structure": {"cell": {"a": 7.608, "c": 5.705}, "sites": [["K", "2a", 0, 0, 0], ["K", "4h", 0.1816, 0.6816, 0.5], ["Cu", "2d", 0, 0.5, 0], ["F", "2b", 0, 0, 0.5], ["F", "4g", 0.164, 0.664, 0], ["F", "8k", 0.3803, 0.8803, 0.2341]], "relaxed_in": "r²SCAN", "starting_structure": "a calculated one from the Alexandria database"}, "ground_state": {"method": "r²SCAN", "program": "dft", "energy_above_hull_meV_per_atom": 17, "magnetic_order": "ferrimagnetic", "kind_of_order_is_decided_in_this_method": false}, "notes_on_the_results": {"notes": ["None of the figures below is given as a value, since it is an oxide or a halide that comes out as a metal, which is often false and then spoils the anisotropy.", "Spin–orbit coupling is added to the collinear state by second variation. In r²SCAN the spin moments within atomic spheres are Cu ±0.65, F1 0.11, F3 ±0.13 μB.", "The easiest direction comes out as c. Spins along [110] cost 0.044 meV per magnetic atom more, and along [1 −1 0], the hardest, 0.061. The barrier between the first two is K = 0.043 MJ/m³, to within about 0.189 from the k-points and their smearing. The order has less symmetry than the crystal, and these directions are for one of its domains.", "Orbital moments within atomic spheres, in second variation, with the spins along c and then along [110], and positive where parallel to the atom's spin: Cu 0.024 and 0.039; F1 0.016 and 0.007 μB.", "The remaining notes are on the crystal's structure and ground state.", "The magnetic order is undecided, since the lowest states are too close to rank with confidence.", "The ground state's Fermi level lies about 0.1 eV below a gap of about 0.7 eV, with 2 holes between them for every 22 atoms."]}, "run_times": {"this_property": ["r²SCAN single point with force-theorem magnetic anisotropy, 2 runs (22 atoms, 175 k-points, spin-polarised): 2.3 min and 10 min (1,400-point k-mesh for the non-self-consistent bands) on 16 vCPUs (Intel Xeon).", "pymatgen, Ewald sums of magnetic dipoles: 1 s on 4 vCPUs (Intel Xeon).", "Together these used 3.4 vCPU-hours."]}}